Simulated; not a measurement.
{"property": "how strain changes a hop's barrier", "host": "fluorite-type CaF2", "formula": "CaF2", "defect": "an interstitial S", "symbol": "S_i", "method": "Plane-wave PAW DFT, in a supercell of 120 sites with one k-point away from Γ, Gaussian smearing of 0.01 eV and no symmetry, at 0 K and without vibrations, dispersion or spin–orbit coupling. The starts are the lowest form and the highest saddle of the lowest path for long-range travel that a search with elastic bands had found in r²SCAN, without strain and with an older build. r²SCAN relaxed the atoms to 0.005 eV/Å without strain, and to 0.01 at each strain of the series. The saddle, to twice those forces, came from a minimum-mode search that tested its curvature and order once but not its ends, and was mostly followed by relaxations across that mode and our own Newton steps along it. HSE06, PBEsol and DD-r²SCAN each moved the atoms again, without strain. Each method has its own lattice and elastic constants, and its cutoff's middle is 570 eV in r²SCAN, 510 eV in HSE06, 510 eV in PBEsol and 570 eV in DD-r²SCAN. DD-r²SCAN is a dielectric-dependent global hybrid on r²SCAN, whose 45.6% of exact exchange is the inverse of r²SCAN's optical permittivity. Each relaxed cell was searched for lower electronic states. A strained one starts from the unstrained structure and magnetic order, so another form may come lower under strain. Dipoles come from the stress less the perfect supercell's, averaged over the defect's own symmetry. Charged formation energies have Kumagai and Oba's correction, with r²SCAN's static permittivity and its slope in the strain. Their dipoles take the band edge's own slope, in place of the program's estimated offset. A barrier is a plain difference of energies.", "known_error": "This kind missed its check against measurements. The main methods missed five measured migration volumes, all small, by 93% of their mean size on average. Only one was in a host with a gap, germanium, where r²SCAN has the right sign but over twice the size. No saddle's anisotropy was checked. A migration volume can depend on the supercell's size, mostly in oxides and Ge. In r²SCAN a larger supercell changed 13 of 77 migration volumes by over 10% and 0.5 Å³, with a median of 19% among those. Ten of them were among the 32 in oxides, and two among the five in Ge.", "definitions": "Strain and stress are positive in tension. The conventional cell's a lies along x and its b in the plane of x and y, and tensors are listed as xx, yy, zz, yz, xz and xy. The elastic dipole is minus the formation energy's slope in the strain, with the atoms' chemical potentials fixed. The relaxation volume is that energy's slope in the pressure, where 1 Å³ is 6.24 meV/GPa. It's the crystal's change of volume at a fixed number of sites. An atom's listed neighbours are only its nearest, and may leave out bonds that are over about a tenth longer. A charged defect's values depend on where its electrons go, and have the Fermi level tied to the valence band's top unless they name the conduction band. Where a strain splits either edge, dipoles and slopes take its mean. The barrier is the saddle's energy over the lowest form's, which needn't lie beside it, and leaves out the defect's formation. The migration dipole is the saddle's less the mean over the lowest form's orientations, and a positive migration volume means that pressure raises the barrier. Under biaxial strain the crystal is a film on the named plane with a free face, and under uniaxial stress a bar along the named direction with free sides, both by linear elasticity. Planes or directions that are alike in r²SCAN are listed apart where another method tells them apart. They may be alike only by chance. Otherwise that method's state has less symmetry, or a slight distortion was averaged away in r²SCAN, and then which of them is singled out is arbitrary. Slopes are for the printed orientation under each equivalent plane or direction. The series takes at each sign the one that lowers the energy most, as if the defect could turn, and does so for the form and the saddle separately, so it gives the easiest copy of this hop, which needn't be enough for long-range travel. The barrier's slopes hold only while a strain splits the lowest form's orientations by less than kT.", "notes": ["The search for this path had a lower r²SCAN barrier in a larger supercell, so the barrier here, and any rate from it, probably depends on the cell's size.", "Another saddle on the path lay within 0.15 eV of this one, and could become the highest under strain.", "This charge needn't be the stable one at a given Fermi level.", "PBEsol has no value for the saddle, since an atom moved 0.44 Å from r²SCAN's structure.", "DD-r²SCAN has no value for the saddle, since an atom moved 1.09 Å from r²SCAN's structure."], "host_crystal": {"space_group": "Fm-3m", "a_b_c_Å": {"r²SCAN": [5.438, 5.438, 5.438], "HSE06": [5.468, 5.468, 5.468], "PBEsol": [5.42, 5.42, 5.42], "DD-r²SCAN": [5.404, 5.404, 5.404]}, "volume_per_atom_Å3": {"r²SCAN": 13.4, "HSE06": 13.62, "PBEsol": 13.27, "DD-r²SCAN": 13.15}, "bulk_modulus_GPa": {"r²SCAN": 89, "HSE06": 83, "PBEsol": 86, "DD-r²SCAN": 95}, "elastic_constants_in_r²SCAN_GPa": {"C11": 172, "C12": 48, "C44": 35}, "band_gap_eV": {"r²SCAN": 8.03, "HSE06": 9.34, "PBEsol": 7.24, "DD-r²SCAN": 12.89}, "gap_under_pressure_meV_per_GPa": {"r²SCAN": 67.1, "HSE06": 76.0, "PBEsol": 67.5, "DD-r²SCAN": 70.9}}, "lowest_form": {"charge": 2, "net_spin_μB": 0, "structure_in_r²SCAN": {"point_group_within_0.1_Å": "4mm", "in_words": "One S lies between the sites, with 4 F at 1.87 Å and 1 Ca at 2.60 Å. One Ca lies between the sites, with 4 F at 2.13 Å and 1 S at 2.60 Å. A site of Ca, which in the perfect crystal has 8 neighbours at a mean 2.35 Å, is empty, with 4 F at 2.34 to 2.35 Å and 4 F at 2.55 to 2.57 Å from its middle.", "nearest_atoms_Å": ["Ca -1.23 -0.01 -0.01", "S 1.36 0.01 0.01", "F 1.28 1.33 1.33", "F 1.28 1.33 -1.32", "F 1.28 -1.32 1.33", "F 1.28 -1.32 -1.32", "F -1.60 1.48 1.48", "F -1.60 -1.49 -1.49", "F -1.60 1.47 -1.49", "F -1.60 -1.49 1.47"]}, "Bader_charges_and_volumes_in_r²SCAN": "S +1.02 e and 13.9 Å³; Ca +1.61 e and 11.9 Å³; the perfect host's Ca +1.69 e and 11.3 Å³; the perfect host's F -0.85 e and 14.4 Å³", "elastic_dipole_eV": {"r²SCAN": [16.6, 15.8, 15.8, 0.0, 0.0, 0.0], "HSE06": [16.7, 15.0, 15.0, 0.0, 0.0, 0.0], "PBEsol": [16.9, 15.3, 15.3, 0.0, 0.0, 0.0], "DD-r²SCAN": [16.6, 16.7, 16.7, 0.4, -0.4, -0.4]}, "relaxation_volume_Å3": {"r²SCAN": 28.7, "HSE06": 29.9, "PBEsol": 29.4, "DD-r²SCAN": 28.2}, "relaxation_volume_with_the_Fermi_level_at_the_conduction_band_Å3": {"r²SCAN": 50.3, "HSE06": 54.3, "PBEsol": 51.0, "DD-r²SCAN": 51.0}}, "saddle": {"charge": 2, "net_spin_μB": 0, "structure_in_r²SCAN": {"point_group_within_0.1_Å": "1", "in_words": "One S lies between the sites, with 2 F at 1.64 to 1.65 Å and 1 Ca at 2.50 Å. One F lies between the sites, with 1 S at 1.64 Å and 1 Ca at 2.38 Å. One F lies between the sites, with 2 Ca at 2.13 to 2.16 Å. A site of F, which in the perfect crystal has 4 neighbours at a mean 2.35 Å, is empty, with 3 Ca at 2.51 to 2.74 Å and 1 Ca at 3.04 Å from its middle. A site of F, which in the perfect crystal has 4 neighbours at a mean 2.35 Å, is empty, with 4 Ca at 2.43 to 2.53 Å from its middle. The host's other largest moves are Ca by 0.85 Å, Ca by 0.49 Å, F by 0.42 Å and F by 0.34 Å.", "nearest_atoms_Å": ["F 0.43 1.31 0.86", "F -0.06 -0.99 -0.15", "S -0.18 1.71 -0.60", "F -0.18 3.28 -0.10", "Ca -1.63 -1.07 -1.59", "Ca 1.39 -1.01 1.45", "Ca -1.78 1.65 1.67", "Ca -1.49 -3.79 1.34", "Ca 1.34 -3.77 -1.49", "Ca 1.99 1.64 -1.85", "F 2.82 3.20 -3.02", "F 2.89 0.15 -3.03"]}, "Bader_charges_and_volumes_in_r²SCAN": "S +1.26 e and 13.9 Å³; F -0.68 e and 10.6 Å³; F -0.81 e and 16.1 Å³", "elastic_dipole_eV": {"r²SCAN": [18.8, 16.8, 19.6, 0.0, -5.5, -0.1], "HSE06": [18.7, 17.1, 19.1, 0.2, -5.7, -0.4]}, "relaxation_volume_Å3": {"r²SCAN": 33.0, "HSE06": 35.1}, "relaxation_volume_with_the_Fermi_level_at_the_conduction_band_Å3": {"r²SCAN": 54.5, "HSE06": 59.5}}, "hop": {"largest_moves_between_its_ends": "F by (1.2, 1.1, 1.1) Å, F by (0.1, 1.9, 0.0) Å and S by (0.1, -0.2, 1.3) Å", "barrier_eV": {"r²SCAN": 1.21, "HSE06": 1.11}, "migration_dipole_eV": {"r²SCAN": [2.9, 0.8, 3.6, 0.0, -5.5, -0.1], "HSE06": [3.2, 1.6, 3.6, 0.2, -5.7, -0.4]}, "migration_volume_Å3": {"r²SCAN": 4.4, "HSE06": 5.3}, "slopes_of_the_barrier": {"meV_per_%_of_biaxial_strain": {"(0 0 1)": {"r²SCAN": -17, "HSE06": -29}, "(0 1 0)": {"r²SCAN": -60, "HSE06": -60}, "(1 0 0)": {"r²SCAN": -28, "HSE06": -35}}, "meV_per_%_of_strain_under_uniaxial_stress": {"[1 1 0]": {"r²SCAN": -2, "HSE06": -1}, "[1 -1 0]": {"r²SCAN": -7, "HSE06": -14}, "[1 0 -1]": {"r²SCAN": -97, "HSE06": -100}, "[0 1 1]": {"r²SCAN": -8, "HSE06": -12}, "[1 0 1]": {"r²SCAN": 66, "HSE06": 69}, "[0 1 -1]": {"r²SCAN": -7, "HSE06": -7}}}, "classical_rates_with_an_assumed_prefactor_of_1e13_per_s": {"at_400_°C": {"log10_of_hops_per_s": {"r²SCAN": 4.0, "HSE06": 4.7}, "factor_at_1_GPa_of_pressure": {"r²SCAN": 0.63, "HSE06": 0.56}, "range_of_the_methods_in_decades": 0.8}}}, "agreement_of_the_methods": "Each of the defect's volumes and slopes has 2 to 4 methods. Of the 12 that aren't close to zero, they agree on every sign, and their range is a median 8% of the largest size.", "series_in_r²SCAN": {"hydrostatic_pressure": {"volume_change_%": [-1.5, 0.0, 1.5], "pressure_GPa": [1.39, 0.0, -1.29], "lowest_form": {"mean_distance_from_S_to_its_4_nearest_F_Å": [1.869, 1.872, 1.875]}, "saddle": {"mean_distance_from_S_to_its_2_nearest_F_Å": [1.637, 1.641, 1.647]}, "barrier_eV": [1.244, 1.209, 1.171]}, "biaxial_strain_on_(0 0 1)_unless_another_is_named": {"strain_%": [-2.0, -1.0, 0.0, 1.0, 2.0], "stress_GPa": [-4.1, -1.99, 0.0, 1.87, 3.64], "volume_change_per_unit_strain": 1.44, "lowest_form": {"plane": ["(1 0 0)", "(1 0 0)", null, "(0 0 1)", "(0 0 1)"], "mean_distance_from_S_to_its_4_nearest_F_Å": [1.861, 1.867, 1.872, 1.874, 1.875]}, "saddle": {"plane": ["(0 0 1)", "(0 0 1)", null, "(0 1 0)", "(0 1 0)"], "mean_distance_from_S_to_its_2_nearest_F_Å": [1.625, 1.632, 1.641, 1.64, 1.643]}, "barrier_eV": [1.223, 1.224, 1.209, 1.151, 1.089]}, "uniaxial_stress_along_[1 1 0]_unless_another_is_named": {"strain_%": [-1.0, 0.0, 1.0], "stress_GPa": [-1.04, 0.0, 1.02], "volume_change_per_unit_strain": 0.38, "lowest_form": {"direction": ["[0 1 1]", null, "[1 1 0]"], "mean_distance_from_S_to_its_4_nearest_F_Å": [1.87, 1.872, 1.872]}, "saddle": {"direction": ["[1 0 1]", null, "[1 0 -1]"], "mean_distance_from_S_to_its_2_nearest_F_Å": [1.638, 1.641, 1.639]}, "barrier_eV": [1.145, 1.209, 1.118]}}, "run_times": ["r²SCAN relaxation and search for lower states of the perfect supercell, in the DFT code (120 atoms): 142 s on 8 vCPUs (AMD EPYC).", "r²SCAN relaxation and search for lower states, in the DFT code (121 atoms): 187 s on 8 vCPUs (AMD EPYC 9755).", "r²SCAN relaxations and searches for lower states under strain of the perfect supercell, in the DFT code, 8 runs (120 atoms): 178 to 493 s each on 8 vCPUs (AMD EPYC, Intel Xeon).", "r²SCAN relaxations and searches for lower states under strain, in the DFT code (121 atoms): 1,345 s on 8 vCPUs (AMD EPYC 9755).", "r²SCAN saddle search and search for lower states, in the DFT code (121 atoms): 786 s on 8 vCPUs (AMD EPYC 9755).", "r²SCAN saddle searches and searches for lower states under strain, in the DFT code (121 atoms): 1,698 s on 8 vCPUs (AMD EPYC 9755).", "HSE06 relaxation and search for lower states of the perfect supercell, in the DFT code (120 atoms): 22 s on one H200.", "HSE06 relaxation and search for lower states, in the DFT code (121 atoms): 24 s on one H100.", "HSE06 saddle search and search for lower states, in the DFT code (121 atoms): 46 s on one H100.", "PBEsol relaxation and search for lower states of the perfect supercell, in the DFT code (120 atoms): 75 s on 8 vCPUs (AMD EPYC).", "PBEsol relaxation and search for lower states, in the DFT code (121 atoms): 255 s on 8 vCPUs (AMD EPYC 9755).", "PBEsol saddle search and search for lower states, in the DFT code (121 atoms): 500 s on 8 vCPUs (AMD EPYC 9755).", "DD-r²SCAN relaxation and search for lower states of the perfect supercell, in the DFT code (120 atoms): 37 s on one H200.", "DD-r²SCAN relaxation and search for lower states, in the DFT code (121 atoms): 68 s on one H100.", "DD-r²SCAN saddle search and search for lower states, in the DFT code (121 atoms): 112 s on one H100."]}